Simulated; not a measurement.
{"formula": "Ca4Al6O13", "space_group": "I-43m", "property": "band gap under pressure", "method": {"name": "r²SCAN, from cells of slightly less and more volume with the shape and atoms relaxed, at 0 K", "program": "dft", "known_error": "In our tests of r²SCAN on nine mostly stiff crystals without moments, the gap's dE/d ln V was on average 1.0 eV from the measured one and its dE/dP 7 meV per GPa, though a soft crystal's error per GPa can be many times that."}, "notes": ["The remaining notes are on the crystal's structure and ground state.", "The gap in r²SCAN is typically 20 to 30% too narrow, by our tests."], "caution": "The crystal's structure or ground state is in some doubt; see the notes after the results.", "structure": {"cell": {"a": 8.794}, "sites": [["Ca", "8c", 0.1538, 0.1538, 0.1538], ["Al", "12d", 0.25, 0.5, 0], ["O", "2a", 0, 0, 0], ["O", "24g", 0.1396, 0.1396, 0.41]], "relaxed_in": "r²SCAN", "starting_structure": "a calculated one from the Materials Project"}, "values": {"gap_slope_with_pressure_meV_per_GPa": 55.9, "gap_slope_with_log_volume_eV": -5.65, "least_direct_gap_slope_with_log_volume_eV": -6.04, "hydrostatic_bulk_modulus_GPa": 101}, "ground_state": {"method": "r²SCAN", "program": "dft", "energy_above_hull_meV_per_atom": 38, "band_gap_eV": 4.52, "magnetic_order": "none"}, "notes_on_the_results": {"notes": ["With 2% less and more volume (steps of 0.02 in ln V), and the shape and atoms relaxed, the pressure changes by +2.11 and −1.93 GPa, which is a bulk modulus of 101 GPa.", "The r²SCAN gap changes by +108 meV when squeezed and by −118 meV when stretched, so dE/d ln V is −5.65 eV and dE/dP is 55.9 meV per GPa.", "The least direct gap changes by +117 meV when squeezed and by −124 meV when stretched, so its dE/d ln V is −6.04 eV and its dE/dP is 59.8 meV per GPa.", "The remaining notes are on the crystal's structure and ground state.", "Learned potentials relaxed some other structures of this formula and put them higher, and DFT didn't calculate them, so one may still be lower."]}, "run_times": {"this_property": ["r²SCAN relaxation in a fixed cell, 3 runs (23 atoms, 5×5×5 k-mesh): from 25 s (4 steps) to 42 s (3 steps) on 16 vCPUs (Intel Xeon), summing to 1.7 min.", "r²SCAN single point with band energies, 3 runs (23 atoms, 3×3×3 k-mesh, bands at 9 k-points): 19 to 20 s each on 4 vCPUs (Intel Xeon), summing to 58 s.", "Together these used 31 vCPU-minutes."]}}